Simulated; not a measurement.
{"formula": "Ca3IrN3", "space_group": "P6_3/m", "property": "Bader charges", "method": {"name": "r²SCAN, with Bader's analysis of the density", "program": "our DFT code", "known_error": "In our tests on over 100 crystals, our DFT code's and VASP's mean charges of an element differed by 0.01 e in the median, and by about 0.3 e at most, in perchlorates, where our DFT code's match a calculation with all the electrons."}, "notes": ["A Bader charge is not an oxidation state: in a salt it's usually smaller, and in an alloy it also counts how the atoms share the space.", "Our own script averages the atoms' charges, and gives any maximum of the density on a bond between two like atoms of a non-metal or metalloid to those atoms.", "Electrons between the atoms, as in an electride, count as an atom's unless the density has a maximum there.", "The values leave out spin–orbit coupling."], "caution": "The crystal's structure or ground state is in some doubt; see the notes after the results.", "values": {"mean_charges_e": {"Ca": 1.44, "Ir": 0.3, "N": -1.54}, "mean_basin_volumes_Å3": {"Ca": 13.2, "Ir": 22.0, "N": 17.5}}, "structure": {"cell": {"a": 7.312, "c": 4.932}, "sites": [["Ca", "6h", 0.362, 0.0991, 0.25], ["Ir", "2c", "1/3", "2/3", 0.25], ["N", "6h", 0.101, 0.7154, 0.25]], "relaxed_in": "r²SCAN", "starting_structure": "a guess, made by putting other elements into another crystal's structure, and relaxing or resizing it with learned potentials"}, "ground_state": {"method": "r²SCAN", "program": "our DFT code", "energy_above_hull_meV_per_atom": 48, "magnetic_order": "none"}, "notes_on_the_results": {"notes": ["The remaining notes are on the crystal's structure and ground state.", "The crystal lies 48 meV per atom above another structure of this formula, one from OQMD in space group Cmcm."]}, "run_times": {"this_property": ["Our DFT code, r²SCAN single point with Bader charges (14 atoms, 490 k-points): 9 s on 16 vCPUs (AMD EPYC)."]}}